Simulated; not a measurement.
{"formula": "Sc3CSeF", "space_group": "P2_1/m", "property": "band gap", "method": {"name": "HSE06, without phonons or spin–orbit coupling", "program": "dft", "known_error": "In our tests HSE06 closed several narrow gaps, of up to 0.3 eV, and an optical one of 0.75 eV. A zero can also be false where the real crystal has a lower symmetry."}, "notes": ["The calculation keeps the crystal's symmetry, so it could miss a gap that needs orbitals or charges to order, or atoms to pair."], "caution": "The crystal's structure or ground state is in some doubt; see the notes after the results.", "structure": {"cell": {"a": 7.287, "b": 3.471, "c": 7.812, "beta": 99.72}, "sites": [["Sc", "2e", 0.0686, 0.25, 0.3569], ["Sc", "2e", 0.2105, 0.25, 0.946], ["Sc", "2e", 0.6456, 0.25, 0.3521], ["C", "2e", 0.15, 0.25, 0.656], ["Se", "2e", 0.6583, 0.25, 0.7054], ["F", "2e", 0.623, 0.25, 0.0763]], "relaxed_in": "r²SCAN", "starting_structure": "a calculated one from the Alexandria database"}, "values": {"band_gap_eV": 0.0}, "ground_state": {"method": "r²SCAN", "program": "dft", "energy_above_hull_meV_per_atom": 60, "band_gap_eV": 0.0, "magnetic_order": "none", "kind_of_order_is_decided_in_this_method": false}, "notes_on_the_results": {"notes": ["The remaining notes are on the crystal's structure and ground state.", "The magnetic order is undecided, since the lowest states are too close to rank with confidence."]}, "run_times": {"this_property": ["HSE06 single point with band energies (12 atoms, 80 k-points, bands at 11 k-points): 38 s on 16 vCPUs (AMD EPYC)."]}}